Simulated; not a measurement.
{"formula": "Ba4PbCl10", "space_group": "R-3m", "property": "refractive index and optical absorption", "method": {"name": "r²SCAN with spin–orbit coupling, by independent particles, with the shift that would give HSE06's gap without the coupling, and without excitons, local fields or phonons", "program": "dft", "known_error": "In our tests it missed 15 measured gaps of compounds of Tl, Pb or Bi by 0.4 eV on average, mostly too low, and eight refractive indices were 4% too high."}, "notes": ["Each transition is smeared by 0.1 eV, which limits how well an onset is placed.", "In our tests on five halides of Tl or Pb, HSE06's gap with the coupling was 0.4 to 1.0 eV narrower than the measured one.", "The remaining notes are on the crystal's structure and ground state.", "Without spin–orbit coupling, the gap in r²SCAN+rVV10 of a halide of Tl or Pb is typically about 10% too narrow.", "With spin–orbit coupling a gap in r²SCAN+rVV10 is usually too narrow, so it needn't be nearer the real one than the gap without."], "structure": {"cell": {"a": 5.117, "c": 62.314}, "sites": [["Ba", "6c", 0, 0, 0.2007], ["Ba", "6c", 0, 0, 0.3978], ["Pb", "3a", 0, 0, 0], ["Cl", "6c", 0, 0, 0.0474], ["Cl", "6c", 0, 0, 0.1499], ["Cl", "6c", 0, 0, 0.2516], ["Cl", "6c", 0, 0, 0.3474], ["Cl", "6c", 0, 0, 0.4487]], "relaxed_in": "r²SCAN+rVV10", "starting_structure": "a calculated one, made by putting other elements into a structure from the Materials Project or the Crystallography Open Database and relaxing it with the learned potential PET-OMat"}, "values": {"refractive_index_at_long_wavelengths": 1.8, "electronic_permittivity": 3.22, "refractive_index_at_589_nm": 1.83, "birefringence_at_long_wavelengths": 0.001, "birefringence_at_589_nm": 0.003, "abbe_number": 29, "onset_of_direct_absorption_at_1_per_μm_eV": 4.7, "onset_above_band_gap_eV": 0.21, "onset_of_direct_absorption_at_10_per_μm_eV": 4.71, "direct_absorption_at_589_nm_per_μm": 0, "efficiency_of_an_ideal_solar_cell_0.5_μm_thick_by_direct_absorption_percent": 0.0}, "ground_state": {"method": "r²SCAN+rVV10", "program": "dft", "energy_above_hull_meV_per_atom": 22, "magnetic_order": "none"}, "notes_on_the_results": {"notes": ["Every transition is moved up by 0.58 eV, which without the coupling would make the least direct gap 5.56 eV, as in HSE06. The coupling narrows r²SCAN's least direct gap by 0.86 eV, to 4.12 eV, which the shift makes 4.70 eV. It narrows r²SCAN's band gap by 1.02 eV, and the same change turns the 5.51 eV in HSE06 into 4.49 eV.", "Up to 12 eV, the mean ε₂, smoothed by 0.1 eV, has peaks of 1.9 at 5.1 eV and 5.2 at 8.8 eV.", "Without the coupling, by the same functional and shift, absorption would reach 1 per μm at 5.56 eV, which is 0.05 eV above its band gap of 5.51 eV; the index at 589 nm would be 1.82; the Abbe number would be 34.0; a film's efficiency would be 0.0%."]}, "run_times": {"this_property": ["r²SCAN single point, 2 runs (15 atoms): 13 s (25 k-points) and 22 s (100 k-points) on 4 vCPUs (Intel Xeon).", "r²SCAN single point with band energies, 2 runs (15 atoms, 25 k-points): 21 s (bands at 16 k-points) and 24 s (bands at 21 k-points) on 4 vCPUs (Intel Xeon).", "HSE06 single point with band energies (15 atoms, 16 k-points, bands at 4 k-points): 28 s on 16 vCPUs (Intel Xeon).", "r²SCAN+SOC single point with band energies (15 atoms, 25 k-points, with a search for the band edges over many further k-points): 14 s on 16 vCPUs (Intel Xeon).", "r²SCAN+SOC single point with independent-particle optics (15 atoms, 64 k-points, 1,728-point k-mesh for the optics, 328 bands): 15 min on 16 vCPUs (Intel Xeon).", "r²SCAN single point with independent-particle optics (15 atoms, 64 k-points, 1,728-point k-mesh for the optics, 164 bands): 58 s on 16 vCPUs (Intel Xeon).", "r²SCAN single point with independent-particle optics (15 atoms, 49 k-points, 164 bands, k·p interpolation between the k-points): 56 s on 4 vCPUs (Intel Xeon).", "Together these used 4.6 vCPU-hours."]}}